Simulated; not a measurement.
{"material": "GaN with Zn on 25% of the cation sites and Mo on 8.33% of the cation sites, stress-free", "series": ["GaN with 3n Zn on cation sites and n Mo on cation sites, in a cell of 48 formula units, stress-free: the number n changes"], "method": "Plane-wave PAW DFT in our DFT code, with static nuclei, in a neutral periodic cell of 48 formula units, Ga32Zn12Mo4N48. Structures were searched with the learned potential PET-MAD, which also proposed the steps, and relaxed on r²SCAN+rVV10's forces at the k-point (¼, ¼, ¼). Values in r²SCAN, PBEsol and LDA are each relaxed again in that functional, on its own lattice, and HSE06's are single points on the r²SCAN+rVV10 structures. Energies, gaps and charges are taken on four k-points that include Γ, after a search for lower electronic states, which also tries spin in the main method, and in the others if the gap is narrow. A gap is between the last filled and the first empty level there, a defect's included. The smooth cutoff is centred at 570 eV, or 510 eV in HSE06. The cell's size and c/a are free, and it keeps its hexagonal or cubic shape. The cations are in one fixed quasi-random arrangement. Coordinations are Hoppe's effective ones, with their weighted bond lengths. The layered structure is the wurtzite's own cell, relaxed with each column's mean buckling held at zero, so it needn't be a minimum. Rock salt and zinc blende have a quasi-random arrangement of their own. Two cells' levels are lined up by the mean electrostatic potential at their N atoms. There is no vibrational, surface or interface energy.", "known_errors": ["The checks against measurements give mean differences, for r²SCAN+rVV10 unless another method is named. Our marks were set beforehand. A value's is in brackets, and changes between compositions or stresses have to be within 50% of their size, with 80% going the right way.", "The lattice constant a, against AlScN and GaScN films: 0.8% off on 13 values (mark 1%); the changes are 31% off; 9 of 9 go the right way. This met our marks.", "The ratio c/a, against AlScN, AlBN, GaScN and ZnMgO films: 0.9% off on 20 values (mark 1.5%); the changes are 33% off; 12 of 12 go the right way. This met our marks.", "The HSE06 gap, against AlScN, AlBN, AlYN and ZnMgO films: 12% off on 13 values (mark 10%); the changes are 39% off; 7 of 8 go the right way. This missed our marks.", "The dopant's share past which rock salt is lower than wurtzite, against where it first appears in films: 33% off on 4 values (mark 25%). This missed our marks. It's 49% against 35 to 40% in AlScN, 37% against 58% in ZnMgO, and 19% against 30% in AlCrN.", "Other dopants weren't checked, nor the effects of vacancies or strain.", "VASP's r²SCAN+rVV10 differs by 1% on 7 energies (of 339 meV per formula unit on average).", "In undoped crystals, on 33 energies (of 350 meV per formula unit on average), the differences from the RPA are 3% for r²SCAN+rVV10, 5% for r²SCAN, 9% for PBEsol, 6% for LDA and 4% for HSE06.", "A doped cell's stress-free phases are searched twice, the second time harder. So a lower form may remain.", "Another quasi-random arrangement of the dopants changed 36 energies between phases by 5% on average, and 27 meV per formula unit at most."], "doubts": ["Some of these results are doubtful; see the notes after them."], "energy_over_the_wurtzite_phase_meV_per_formula_unit": {"layered hexagonal (held flat)": {"r²SCAN+rVV10": 327.4, "r²SCAN": 335.0, "PBEsol": 310.0, "LDA": 319.3, "HSE06": 333.7, "methods_agree_on_the_sign": "yes"}, "rock salt": {"r²SCAN+rVV10": 618.7, "r²SCAN": 672.0, "PBEsol": 599.1, "LDA": 609.8, "HSE06": 677.0, "methods_agree_on_the_sign": "yes"}, "zinc blende": {"r²SCAN+rVV10": -35.0, "r²SCAN": -33.7, "PBEsol": -35.1, "LDA": -37.8, "HSE06": -31.1, "methods_agree_on_the_sign": "yes"}}, "lowest_of_these": {"r²SCAN+rVV10": "zinc blende", "r²SCAN": "zinc blende", "PBEsol": "zinc blende", "LDA": "zinc blende", "HSE06": "zinc blende"}, "changes": {"from": "GaN, stress-free", "the layered hexagonal (held flat) phase's energy over the wurtzite phase's, in meV per formula unit": {"r²SCAN+rVV10": -162.8, "r²SCAN": -160.4, "PBEsol": -158.1, "LDA": -167.7, "HSE06": -156.0, "methods_agree_on_the_sign": "yes"}, "the rock salt phase's energy over the wurtzite phase's, in meV per formula unit": {"r²SCAN+rVV10": -272.6, "r²SCAN": -275.1, "PBEsol": -261.4, "LDA": -270.8, "HSE06": -278.1, "methods_agree_on_the_sign": "yes"}, "the zinc blende phase's energy over the wurtzite phase's, in meV per formula unit": {"r²SCAN+rVV10": -48.7, "r²SCAN": -47.7, "PBEsol": -46.7, "LDA": -48.6, "HSE06": -50.0, "methods_agree_on_the_sign": "yes"}, "the wurtzite phase's gap, in eV": {"r²SCAN+rVV10": -2.3, "r²SCAN": -2.25, "PBEsol": -1.87, "LDA": -2.13, "HSE06": -2.58, "methods_agree_on_the_sign": "yes"}, "the wurtzite phase's last filled and first empty levels, in eV": {"HSE06": [1.42, -1.17]}}, "phases": {"wurtzite": {"search": "PET-MAD relaxed 51 starts, of which 51 kept this phase, and r²SCAN+rVV10 refined 2.", "r²SCAN+rVV10": {"a_A": 3.219, "c_A": 5.218, "c_over_a": 1.621, "mean_u": 0.3758, "least_and_most_buckling_of_a_column_A": [0.53, 0.73], "volume_per_cation_site_A3": 23.4, "by_element": {"Ga": {"coordination": 3.8, "bond_A": 1.94, "bader_charge_e": 1.66}, "Mo": {"coordination": 3.9, "bond_A": 1.87, "bader_charge_e": 2.23}, "Zn": {"coordination": 3.7, "bond_A": 2.008, "bader_charge_e": 1.12}, "N": {"coordination": 3.8, "bond_A": 1.95, "bader_charge_e": -1.57}}}, "r²SCAN": {"a_A": 3.227, "c_A": 5.23}, "PBEsol": {"a_A": 3.22, "c_A": 5.225}, "LDA": {"a_A": 3.188, "c_A": 5.177}, "gap_eV": {"r²SCAN+rVV10": 0.07, "r²SCAN": 0.11, "PBEsol": 0.02, "LDA": 0.0, "HSE06": 0.68}}, "layered hexagonal (held flat)": {"r²SCAN+rVV10": {"a_A": 3.336, "c_A": 4.727, "c_over_a": 1.417, "mean_u": 0.5, "least_and_most_buckling_of_a_column_A": [0.0, 0.0], "volume_per_cation_site_A3": 22.78, "by_element": {"Ga": {"coordination": 3.6, "bond_A": 1.944, "bader_charge_e": 1.69}, "Mo": {"coordination": 3.7, "bond_A": 1.902, "bader_charge_e": 2.21}, "Zn": {"coordination": 3.6, "bond_A": 2.017, "bader_charge_e": 1.15}, "N": {"coordination": 3.6, "bond_A": 1.954, "bader_charge_e": -1.6}}}, "r²SCAN": {"a_A": 3.338, "c_A": 4.766}, "PBEsol": {"a_A": 3.336, "c_A": 4.746}, "LDA": {"a_A": 3.306, "c_A": 4.694}, "gap_eV": {"r²SCAN+rVV10": 0.2, "r²SCAN": 0.24, "PBEsol": 0.08, "LDA": 0.1, "HSE06": 0.81}, "last_filled_and_first_empty_levels'_shifts_from_the_wurtzite_phase_eV": {"HSE06": [-0.19, -0.05]}}, "rock salt": {"search": "PET-MAD relaxed 51 starts, of which 51 kept this phase, and r²SCAN+rVV10 refined 2.", "r²SCAN+rVV10": {"a_A": 4.269, "volume_per_cation_site_A3": 19.45, "by_element": {"Ga": {"coordination": 5.6, "bond_A": 2.098, "bader_charge_e": 1.74}, "Zn": {"coordination": 5.7, "bond_A": 2.186, "bader_charge_e": 1.21}, "Mo": {"coordination": 4.2, "bond_A": 1.945, "bader_charge_e": 2.3}, "N": {"coordination": 5.4, "bond_A": 2.102, "bader_charge_e": -1.65}}}, "r²SCAN": {"a_A": 4.285}, "PBEsol": {"a_A": 4.278}, "LDA": {"a_A": 4.233}, "gap_eV": {"r²SCAN+rVV10": 0.95, "r²SCAN": 1.05, "PBEsol": 0.79, "LDA": 0.7, "HSE06": 1.69}, "last_filled_and_first_empty_levels'_shifts_from_the_wurtzite_phase_eV": {"HSE06": [-0.73, 0.28]}}, "zinc blende": {"search": "PET-MAD relaxed 51 starts, of which 51 kept this phase, and r²SCAN+rVV10 refined 2.", "r²SCAN+rVV10": {"a_A": 4.535, "volume_per_cation_site_A3": 23.31, "by_element": {"Ga": {"coordination": 3.9, "bond_A": 1.943, "bader_charge_e": 1.65}, "Zn": {"coordination": 3.8, "bond_A": 2.008, "bader_charge_e": 1.11}, "Mo": {"coordination": 4.0, "bond_A": 1.87, "bader_charge_e": 2.25}, "N": {"coordination": 3.8, "bond_A": 1.951, "bader_charge_e": -1.56}}}, "r²SCAN": {"a_A": 4.546}, "PBEsol": {"a_A": 4.539}, "LDA": {"a_A": 4.495}, "gap_eV": {"r²SCAN+rVV10": 0.61, "r²SCAN": 0.64, "PBEsol": 0.45, "LDA": 0.39, "HSE06": 1.34}, "last_filled_and_first_empty_levels'_shifts_from_the_wurtzite_phase_eV": {"HSE06": [-0.48, 0.18]}}}, "r²SCAN+rVV10_structure_of_the_wurtzite_phase": {"cell_A": [[9.656, 0.0, 0.0], [0.0, 11.149, 0.0], [0.0, 0.0, 10.435]], "fractional_positions": {"Ga": "0.0071 0.0012 0.0035; 0.1597 0.2523 0.9975; 0.9927 0.1622 0.2519; 0.0012 0.9980 0.4979; 0.1652 0.2452 0.4933; 0.9933 0.1621 0.7522; 0.1602 0.4206 0.7557; 0.0022 0.6796 0.2553; 0.1665 0.9147 0.2541; 0.9936 0.5050 0.4995; 0.0026 0.6704 0.7536; 0.1545 0.9084 0.7541; 0.3377 0.1620 0.2538; 0.5072 0.4158 0.2506; 0.5036 0.2496 0.4843; 0.3237 0.5074 0.9976; 0.5000 0.7368 0.0069; 0.4926 0.9105 0.2534; 0.4999 0.7481 0.4985; 0.5065 0.9127 0.7445; 0.8362 0.2545 0.0041; 0.6685 0.1714 0.2498; 0.6677 0.9965 0.4947; 0.8336 0.2522 0.4981; 0.6783 0.1609 0.7467; 0.8382 0.4164 0.7527; 0.6754 0.5063 0.0030; 0.8417 0.9099 0.2518; 0.6690 0.5037 0.4901; 0.8332 0.7476 0.4970; 0.6668 0.6759 0.7522; 0.8347 0.9132 0.7417", "Mo": "0.1654 0.4158 0.2498; 0.3314 0.1650 0.7456; 0.5016 0.4160 0.7490; 0.6674 0.9991 0.9984", "Zn": "0.9964 0.5054 0.9946; 0.1621 0.7490 0.0033; 0.1683 0.7514 0.4990; 0.3266 0.9876 0.0077; 0.5005 0.2500 0.0062; 0.3326 0.9946 0.4888; 0.3325 0.6812 0.2575; 0.3427 0.5073 0.4922; 0.3306 0.6824 0.7548; 0.8260 0.4173 0.2534; 0.8368 0.7381 0.0069; 0.6657 0.6687 0.2526", "N": "0.9997 0.0020 0.1877; 0.1646 0.2492 0.1878; 0.9976 0.1681 0.4391; 0.1604 0.4134 0.4306; 0.9969 0.0019 0.6875; 0.1661 0.2462 0.6876; 0.9980 0.1686 0.9382; 0.1706 0.4122 0.9376; 0.0164 0.4983 0.1953; 0.1622 0.7550 0.1927; 0.9938 0.6629 0.4383; 0.1598 0.9233 0.4367; 0.0012 0.4981 0.6869; 0.1607 0.7527 0.6897; 0.9988 0.6663 0.9323; 0.1607 0.9228 0.9335; 0.3336 0.0023 0.1944; 0.4991 0.2478 0.1932; 0.3341 0.1738 0.4411; 0.5089 0.4130 0.4378; 0.3352 0.0068 0.7001; 0.5040 0.2449 0.6908; 0.3268 0.1706 0.9192; 0.4969 0.4192 0.9249; 0.3280 0.4839 0.1865; 0.5013 0.7566 0.1845; 0.3387 0.6698 0.4438; 0.5075 0.9154 0.4371; 0.3410 0.4811 0.6940; 0.5052 0.7545 0.6868; 0.3375 0.6643 0.9425; 0.5135 0.9186 0.9353; 0.6690 0.0011 0.1789; 0.8338 0.2452 0.1869; 0.6698 0.1642 0.4376; 0.8331 0.4157 0.4470; 0.6681 0.0006 0.6853; 0.8342 0.2506 0.6884; 0.6689 0.1605 0.9357; 0.8254 0.4116 0.9356; 0.6604 0.4974 0.1823; 0.8372 0.7520 0.1933; 0.6673 0.6666 0.4478; 0.8340 0.9177 0.4382; 0.6614 0.4986 0.6915; 0.8337 0.7500 0.6871; 0.6626 0.6643 0.9341; 0.8272 0.9311 0.9350"}}, "notes_on_the_results": {"doubts": ["In the wurtzite phase our DFT code warned of no_initial_moments.", "In r²SCAN+rVV10 the wurtzite phase has almost no gap, for which these k-points are few.", "The search for electronic states lowered the layered phase by 0.24 eV a cell in r²SCAN+rVV10, 0.25 eV a cell in r²SCAN, 0.07 eV a cell in PBEsol, 0.04 eV a cell in LDA and 0.61 eV a cell in HSE06. The lower energy is used, but the atoms weren't relaxed again in that state."]}, "run_times": ["one phase's search with PET-MAD, and its r²SCAN+rVV10 relaxations in our DFT code, 6 runs (96 atoms): 131 to 414 s each on 8 vCPUs (AMD EPYC, AMD EPYC 9755, Intel Xeon).", "one route's r²SCAN+rVV10 relaxations and elastic bands in our DFT code, with starts and steps from PET-MAD (96 atoms): 1,065 s on 8 vCPUs (AMD EPYC 9755).", "r²SCAN+rVV10 single points in our DFT code, with a search for lower electronic states and Bader charges (96 atoms): 2,179 s on 8 vCPUs (AMD EPYC 9755).", "the phases, bands and saddle relaxed again in r²SCAN, in our DFT code, with steps from PET-MAD (96 atoms): 1,034 s on 8 vCPUs (AMD EPYC 9755).", "r²SCAN single points in our DFT code, with a search for lower electronic states (96 atoms): 2,490 s on 8 vCPUs (AMD EPYC 9755).", "the phases, bands and saddle relaxed again in PBEsol, in our DFT code, with steps from PET-MAD (96 atoms): 627 s on 8 vCPUs (AMD EPYC 9755).", "PBEsol single points in our DFT code, with a search for lower electronic states (96 atoms): 1,199 s on 8 vCPUs (AMD EPYC 9755).", "the phases, bands and saddle relaxed again in LDA, in our DFT code, with steps from PET-MAD (96 atoms): 998 s on 8 vCPUs (AMD EPYC 9755).", "LDA single points in our DFT code, with a search for lower electronic states (96 atoms): 1,502 s on 8 vCPUs (AMD EPYC 9755).", "HSE06 single points in our DFT code, with a search for lower electronic states (96 atoms): 200 s on one H100."]}